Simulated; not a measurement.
{"formula": "Nb2V4W5", "space_group": "P-1", "property": "orbital make-up of the electronic states", "method": {"name": "r²SCAN, with Löwdin's projections of the states", "program": "our DFT code", "known_error": "In our tests on 61 crystals, our DFT code and VASP agreed within 0.05 eV on a centre and 1 point on a share nine times in ten, but another choice of orbitals often changes a share by 10 to 60% of itself, and typically moves a centre by 0.1 eV, or by 0.3 for an early metal's d and 0.7 for a metal's p."}, "notes": ["Our DFT code projects the states on free atoms' orbitals, made orthogonal by Löwdin's method, and our own script averages over energy, so counts and shares are approximate.", "A shell's centre is the mean energy of the middle 80% of its filled states, over all its element's atoms, and its marks are the means around their 10% and 90% points. Its count includes its share of the bonds, so a formally empty shell has one too.", "Energies are from the Fermi level, and states are counted down to −17 eV. A shell may have gaps between its marks, so its centre is a mean and needn't be a level. Weight in a distant band can pull a mark far out, and the centre too.", "Densities of states are of both spins, and are converged to about 5%, except beside narrow peaks and in dips. Those at the Fermi level are averaged over about 0.1 eV, so beside a steep edge they take in its tail.", "The rest of the states lies in shells that aren't named, such as most elements' outer s, or in no orbital, as between the atoms. Most metals' empty p shells aren't projected on, so their neighbours' counts and shares take in part of that weight.", "These states are calculated without spin–orbit coupling, which would split W 5d."], "structure": {"cell": {"a": 2.743, "b": 6.688, "c": 9.317, "alpha": 91.95, "beta": 95.37, "gamma": 97.67}, "sites": [["Nb", "2i", 0.0877, 0.8062, 0.455], ["V", "2i", 0.187, 0.6348, 0.9115], ["V", "2i", 0.2732, 0.4523, 0.3532], ["W", "1a", 0, 0, 0], ["W", "2i", 0.3715, 0.2824, 0.824], ["W", "2i", 0.4528, 0.0963, 0.2664]], "relaxed_in": "r²SCAN", "starting_structure": "a calculated one from the Alexandria database"}, "values": {"filled_shells": {"Nb 4d": {"electrons_per_atom": 4.4, "centre_eV": -2.0, "lower_mark_eV": -4.0, "upper_mark_eV": -0.5}, "V 3d": {"electrons_per_atom": 3.9, "centre_eV": -1.43, "lower_mark_eV": -3.4, "upper_mark_eV": -0.3}, "W 5d": {"electrons_per_atom": 5.0, "centre_eV": -2.45, "lower_mark_eV": -4.4, "upper_mark_eV": -0.7}}, "states_at_the_fermi_level_per_eV_per_atom": 0.87, "mean_states_per_eV_per_atom_in_ranges_from_the_fermi_level": {"−1.5 to 0 eV": 1.3, "−0.3 to 0 eV": 0.98, "0 to 0.3 eV": 0.69, "0 to 1.5 eV": 0.57}, "shares_at_the_fermi_level_percent": {"V 3d": 51, "W 5d": 22, "Nb 4d": 13, "the rest": 14}, "states_at_the_fermi_level_per_eV_per_atom_of_its_element": {"Nb 4d": 0.65, "V 3d": 1.21, "W 5d": 0.42}}, "ground_state": {"method": "r²SCAN", "program": "our DFT code", "energy_above_hull_meV_per_atom": 57, "magnetic_order": "none"}, "notes_on_the_results": {"notes": ["Within 1.5 eV of the Fermi level the density of states, per eV and atom and averaged over about 0.1 eV, is highest (1.54) at −0.80 eV. It stays above half of that from −2.63 to +0.08 eV, which reaches beyond those 1.5 eV. Within 1.5 eV of the Fermi level it is lowest (0.43) at +0.85 eV."]}, "run_times": {"this_property": ["Our DFT code, r²SCAN single point with density of states (11 atoms, 312 k-points, 1,680-point k-mesh for the density of states): 69 s on 16 vCPUs (AMD EPYC)."]}}